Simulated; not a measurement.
{"formula": "CsRb2H3", "space_group": "P-3m1", "property": "refractive index and optical absorption", "method": {"name": "r²SCAN+rVV10 by independent particles, moved to HSE06's gap, without excitons, local fields, phonons or spin–orbit coupling", "program": "dft", "known_error": "In our tests on 54 crystals with direct gaps over 1.2 eV, it missed the refractive index measured below the gap by 3% on average, while Abbe numbers were about a quarter too high, and absorption near the edge was often only half the measured."}, "notes": ["The onsets share the error of HSE06's gap. In our tests on 150 semiconductors to which it gave 1 to 4 eV, HSE06 missed the measured gap by 0.3 eV on average, and was up to about 1 eV too narrow in ionic ones.", "The remaining notes are on the crystal's structure and ground state.", "The gap in r²SCAN+rVV10 is typically 20 to 30% too narrow, by our tests."], "values": {"refractive_index_at_long_wavelengths": 1.65, "electronic_permittivity": 2.72, "refractive_index_at_589_nm": 1.7, "birefringence_at_long_wavelengths": 0.002, "birefringence_at_589_nm": 0.002, "abbe_number": 16, "onset_of_direct_absorption_at_1_per_μm_eV": 3.57, "onset_above_band_gap_eV": 0.03, "onset_of_direct_absorption_at_10_per_μm_eV": 3.94, "direct_absorption_at_589_nm_per_μm": 0, "efficiency_of_an_ideal_solar_cell_0.5_μm_thick_by_direct_absorption_percent": 1.0}, "structure": {"cell": {"a": 4.274, "c": 10.552}, "sites": [["Cs", "1a", 0, 0, 0], ["Rb", "2d", "1/3", "2/3", 0.3394], ["H", "1b", 0, 0, 0.5], ["H", "2d", "1/3", "2/3", 0.8196]], "relaxed_in": "r²SCAN+rVV10", "starting_structure": "a calculated one from the Open Quantum Materials Database"}, "ground_state": {"method": "r²SCAN+rVV10", "program": "dft", "energy_above_hull_meV_per_atom": 5, "magnetic_order": "none"}, "notes_on_the_results": {"notes": ["Every transition is moved up by 0.68 eV, which makes the least direct gap 3.57 eV, as in HSE06. The band gap in HSE06 is 3.54 eV, and without phonons nothing is absorbed between the two.", "The transition across r²SCAN+rVV10's least direct gap, at L, is allowed: its Kane energy 2|p|²/m is 1.48 eV, as a mean over polarisations (2.0 across c and 0.49 along c).", "The polarisations' onsets lie close together: their spread, from where one reaches 1 per μm to where all do, is 0.01 eV.", "Up to 11 eV, the mean ε₂, smoothed by 0.1 eV, has peaks of 2.2 at 5.3 eV, 2.6 at 6.6 eV, 2.6 at 7.9 eV and 1.2 at 9.6 eV."]}, "run_times": {"this_property": ["HSE06 single point with band energies (6 atoms, 81 k-points, bands at 4 k-points): 17 s on 16 vCPUs (Intel Xeon).", "r²SCAN+rVV10 single point with independent-particle optics (6 atoms, 144 k-points, 46 bands, k·p interpolation between the k-points): 24 s on 4 vCPUs (Intel Xeon).", "r²SCAN+rVV10 single point with independent-particle optics (6 atoms, 144 k-points, 1 k-point for the optics, 14 empty bands): 16 s on 4 vCPUs (Intel Xeon).", "Together these used 7.2 vCPU-minutes."]}}